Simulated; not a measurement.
{"formula": "FeRh4Cu", "space_group": "P4/mmm", "property": "orbital make-up of the electronic states", "method": {"name": "r²SCAN, with Löwdin's projections of the states", "program": "our DFT code", "known_error": "In our tests on 61 crystals, our DFT code and VASP agreed within 0.05 eV on a centre and 1 point on a share nine times in ten, but another choice of orbitals often changes a share by 10 to 60% of itself, and typically moves a centre by 0.1 eV, or by 0.3 for an early metal's d and 0.7 for a metal's p."}, "notes": ["Our DFT code projects the states on free atoms' orbitals, made orthogonal by Löwdin's method, and our own script averages over energy, so counts and shares are approximate.", "A shell's centre is the mean energy of the middle 80% of its filled states, over all its element's atoms, and its marks are the means around their 10% and 90% points. Its count includes its share of the bonds, so a formally empty shell has one too.", "Energies are from the Fermi level, and states are counted down to −12 eV. A shell may have gaps between its marks, so its centre is a mean and needn't be a level. Weight in a distant band can pull a mark far out, and the centre too.", "Densities of states are of both spins, and are converged to about 5%, except beside narrow peaks and in dips. Those at the Fermi level are averaged over about 0.1 eV, so beside a steep edge they take in its tail.", "The rest of the states lies in shells that aren't named, such as most elements' outer s, or in no orbital, as between the atoms. Most metals' empty p shells aren't projected on, so their neighbours' counts and shares take in part of that weight.", "The remaining notes are on the crystal's structure and ground state.", "r²SCAN puts the magnetic metals Cr, Fe and Co too low in energy beside many of their compounds, so one that has been made can seem unstable, most of all where that element is among its competing phases.", "r²SCAN can give a metal moments that are too large, or that the real one lacks, and can choose the wrong order."], "structure": {"cell": {"a": 2.7, "c": 10.848}, "sites": [["Fe", "1a", 0, 0, 0], ["Rh", "2g", 0, 0, 0.3363], ["Rh", "2h", 0.5, 0.5, 0.1625], ["Cu", "1d", 0.5, 0.5, 0.5]], "relaxed_in": "r²SCAN", "starting_structure": "a calculated one from the Alexandria database"}, "values": {"filled_shells": {"Fe 3d": {"electrons_per_atom": 6.5, "centre_eV": -3.67, "lower_mark_eV": -5.5, "upper_mark_eV": -1.1}, "Rh 4d": {"electrons_per_atom": 8.3, "centre_eV": -2.92, "lower_mark_eV": -5.3, "upper_mark_eV": -0.6}, "Cu 3d": {"electrons_per_atom": 9.7, "centre_eV": -2.79, "lower_mark_eV": -4.4, "upper_mark_eV": -1.3}}, "states_at_the_fermi_level_per_eV_per_atom": 1.31, "mean_states_per_eV_per_atom_in_ranges_from_the_fermi_level": {"−1.5 to 0 eV": 1.27, "−0.3 to 0 eV": 1.19, "0 to 0.3 eV": 1.22, "0 to 1.5 eV": 0.96}, "shares_at_the_fermi_level_percent": {"Rh 4d": 80, "Fe 3d": 8, "Cu 3d": 6, "the rest": 6}, "states_at_the_fermi_level_per_eV_per_atom_of_its_element": {"Fe 3d": 0.61, "Rh 4d": 1.58, "Cu 3d": 0.48}}, "ground_state": {"method": "r²SCAN", "program": "our DFT code", "energy_above_hull_meV_per_atom": 101, "magnetic_order": "antiferromagnetic"}, "notes_on_the_results": {"notes": ["Within 1.5 eV of the Fermi level the density of states, per eV and atom and averaged over about 0.1 eV, is highest (1.65) at −1.35 eV. Within 1.5 eV of the Fermi level it is lowest (0.45) at +1.45 eV."]}, "run_times": {"this_property": ["Our DFT code, r²SCAN single point with density of states (12 atoms, 324 k-points, 1,734-point k-mesh for the density of states, spin-polarised): 43 s on 16 vCPUs (AMD EPYC)."]}}